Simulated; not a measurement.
{"formula": "Y2CoSi2", "space_group": "C2/m", "property": "electric field gradients and quadrupole couplings", "method": {"name": "r²SCAN", "program": "dft", "known_error": "In our tests on 74 crystals, none a known magnet or with a U, 83 quadrupole couplings lay typically 10% from the measured ones, but small ones can be far off, and in four salts with nearly degenerate d orbitals Fe's Mössbauer splittings were mostly 1.6 to 3 times too large."}, "notes": ["The gradients are for atoms at rest. Vzz is the tensor's principal value of largest size. A coupling is the size of eQVzz/h, for the isotope's tabulated quadrupole moment Q (Stone, IAEA, INDC(NDS)-0833, 2021). A site's number counts its element's sites in the structure's order.", "The gradients are those of the magnetic state, whose order, uneven filling of the orbitals or slight distortion can give a site a gradient or an asymmetry that the structure's symmetry forbids. Where it makes a site's atoms differ, the largest is given. An NQR line leaves out the hyperfine field of that order, which would split it.", "The remaining notes are on the crystal's structure and ground state.", "r²SCAN puts the magnetic metals Cr, Fe and Co too low in energy beside many of their compounds, so one that has been made can seem unstable, most of all where that element is among its competing phases.", "r²SCAN can give a metal moments that are too large, or that the real one lacks, and can choose the wrong order."], "caution": "Some of these results are doubtful; see the notes after them.", "values": {"sites": {"Y1": {"Vzz_1e21_V_per_m2": -1.19, "asymmetry": 0.07}, "Y2": {"Vzz_1e21_V_per_m2": -3.3, "asymmetry": 0.53}, "Co": {"Vzz_1e21_V_per_m2": -5.16, "asymmetry": 0.81, "Vzz_axis": "at 63° to its shortest bond (to Si)", "isotope": "59Co", "quadrupole_coupling_size_MHz": 52.4, "highest_NQR_line_MHz": 10.4}, "Si1": {"Vzz_1e21_V_per_m2": 3.57, "asymmetry": 0.61}, "Si2": {"Vzz_1e21_V_per_m2": 3.16, "asymmetry": 0.6}}}, "structure": {"cell": {"a": 10.43, "b": 4.149, "c": 9.994, "beta": 119.15}, "sites": [["Y", "4i", 0.001, 0, 0.328], ["Y", "4i", 0.1878, 0, 0.1027], ["Co", "4i", 0.2721, 0, 0.6259], ["Si", "4i", 0.3448, 0, 0.4349], ["Si", "4i", 0.4988, 0, 0.1263]], "relaxed_in": "r²SCAN", "starting_structure": "a calculated one from the Materials Project"}, "ground_state": {"method": "r²SCAN", "program": "dft", "energy_above_hull_meV_per_atom": 18, "magnetic_order": "ferromagnetic"}, "notes_on_the_results": {"notes": ["By Löwdin's projections, Co's d orbitals hold 7.92 electrons, and dxy + dx²−y² − (dxz + dyz)/2 − dz² is −0.16, with z along the axis of Vzz. These counts move charge from anions to cations, so they compare only between sites with like neighbours, and to about 0.03 electron. A positive imbalance makes Vzz more positive, but uneven p orbitals, which aren't counted, often outweigh it.", "At Y1, Y2, Si1 and Si2, a coarser mesh of k-points may change the gradient by up to a quarter, or by 0.04 × 10²¹ V/m² where it is small.", "Where the asymmetry is near 1, Vzz's sign and axis say little."]}, "run_times": {"this_property": ["r²SCAN single point with electric field gradients, 2 runs (10 atoms, spin-polarised): 82 s (1,080 k-points) and 2.3 min (2,160 k-points) on 16 vCPUs (AMD EPYC).", "r²SCAN single point (10 atoms, 576 k-points, spin-polarised): 53 s on 16 vCPUs (AMD EPYC).", "Together these used 73 vCPU-minutes."]}}